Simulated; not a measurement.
{"step": "Si2H6* + F* → SiH3SiH2* + HF*", "covered_by": "F*, 12 in the cell, or 10.7 a nm²", "face": "Mo(110)", "about": "Part of a network of reactions for the thermal atomic layer deposition of Mo on itself. The slab was cut from the crystal at rev-vdW-DF2's lattice (a = 3.149 Å), and is 6.7 Å thick, with its lowest 50% of atoms held. In rev-vdW-DF2's tests of this slab with Cl, CO and an adatom, a finer k-mesh than the energies' moved an energy of adsorption by up to 0.03 eV (1.5%), a wider cell (where the site was the same) by 0.02 eV (0.8%), and more held layers by 0.02 eV (0.9%), where the percentages are of those energies' mean size. ", "method": "Plane-wave PAW DFT in our DFT code. rev-vdW-DF2 made the structures and vibrations, from starts that learned potentials proposed, and r²SCAN+rVV10, optB88-vdW and RPBE are single points on those structures. optB88-vdW is close kin to rev-vdW-DF2, so their agreement shows little. RPBE has no dispersion, so it binds large fragments too weakly, to the slab and to each other. A star marks what is adsorbed. Energies are electronic, with no zero-point energy unless they say so. PET-MAD ran with D3 dispersion. The slab is Mo64, with its lowest 32 atoms held, in a cell of 1.12 nm² by 25 Å, with a dipole correction. Its k-mesh is 2×2 shifted for structures and 3×3 for energies, which are extrapolated from a Gaussian smearing of 0.2 eV. Each energy had a search for lower electronic states. rev-vdW-DF2's also tested for a magnet, and the other methods have spin only where it found one. In a bond or a structure the slab's atoms are marked (s) and the layer's (l), and z is from the slab's highest atom under the layer alone. Atoms count as bonded within 1.22 times the sum of their covalent radii plus 0.1 Å, and hollows of different stacking aren't told apart. Wavenumbers are with the slab held still, so by the reduced mass the stretch of a bond to one of its atoms is too low, by up to about half where that atom is much the lighter. The layer is held still too, so the stretch of a heavy atom's bond to one of its light atoms can be several times too low. The layer's copies are spectators, and whatever the equation names is added to them. Every structure has that same count, which stay whole on the slab but are arranged anew, and its energy is taken against the layer alone, as its own search arranged it, which needn't be the lowest way. What is added can squeeze the spectators into the rest of a small cell, which can cost more than on a wide face at this coverage. Only a metal atom that is added, bare or in a complex, may bond to spectators, and not if one of its ligands is their like. Any other bond to one counts as another species, and so as another step. Whether such a layer would form, or last at a process's temperature, isn't tested here. Each reactant and product is at its lowest found, in a cell of its own with the whole layer. But Si2H6* was sought by landing the free molecule, so a lower form may lie behind a barrier. A path may pass through such a form, and the values still count from the given one.", "the_layer_alone_in_rev-vdW-DF2": {"copies_by_their_bonds": {"F to 3 Mo": 8, "F to 2 Mo": 4}}, "search": "The learned potential PET-MAD began 36 scans and 80 guesses with the bonds half made, tried tops in 32 further arrangements of the spectators, and refined the lowest. DFT tried 2 of its lowest paths, and a lower one may exist. Moves between sites, of the spectators too, are taken to be faster than the step.", "known_errors": ["Against 15 barriers of small molecules on Ru, Rh, Ir and NiAl, derived from measurements (three are those of functionals that match molecular beams, one of them RPBE), the mean absolute error was 0.41 eV (46% of the mean size) in rev-vdW-DF2, 0.50 (55%) in r²SCAN+rVV10, 0.35 (39%) in optB88-vdW and 0.16 (18%) in RPBE. On average rev-vdW-DF2 put the 7 from the gas 0.56 eV (77%) too low, the 5 splittings on the surface 0.29 eV (31%) too low and the 3 recombinations 0.28 eV (22%) too high. In rev-vdW-DF2, 29 differences between them of over 0.2 eV (0.87 on average) were 58% off, and 86% had the right sign. So rev-vdW-DF2 missed our pass mark (0.2 eV and 25%, with differences under 50% off and 85% right in sign). RPBE met it. Trends between faces are barely tested. No measured case had a halogen, a precursor or a large ligand, or was on Mo or a silicide.", "That check is of clean faces. Among spectators only two values were checked, water's binding among O on Ru and CO's barrier to burning among O on Rh (with 0.44 of a layer, against the measured 0.5), and the mean absolute error was 0.18 eV (20% of the mean size) in rev-vdW-DF2, 0.33 (37%) in r²SCAN+rVV10, 0.18 (21%) in optB88-vdW and 0.27 (30%) in RPBE. These are too few for a pass.", "A lower arrangement may exist. A fragment that is no step's reactant has seldom had such a start.", "Of 161 random states and tops on covered faces, a search twice as long from another seed found one lower by over 0.1 eV for 29 (18%), by 1.12 eV at most, and only a higher one for 25. It found one for 1 of the 2 that had none.", "In 14 random cases with no spin in the narrower cells, VASP's r²SCAN+rVV10 gave the saddles' heights over their two ends within 0.008 eV of this program's on average (1.0% of their mean size), and 0.04 eV at worst."], "outcome": "The top is a saddle that was converged on DFT's forces, with a negative curvature along its mode. DFT relaxations from its two sides gave the structures before and after it. Those could stop at 0.05 eV/Å, so either may be a shelf and no true minimum.", "top_above_the_reactants_eV": {"covered": {"rev-vdW-DF2": 0.92, "r²SCAN+rVV10": 0.92, "optB88-vdW": 1.08, "RPBE": 1.06, "range": "0.16 eV, 16% of their mean size (0.16 eV without RPBE)"}}, "top_above_the_products_eV": {"covered": {"rev-vdW-DF2": 1.77, "r²SCAN+rVV10": 1.77, "optB88-vdW": 1.65, "RPBE": 2.08, "range": "0.43 eV, 24% of their mean size (0.12 eV without RPBE)"}}, "reaction_energy_eV": {"covered": {"rev-vdW-DF2": -0.85, "r²SCAN+rVV10": -0.85, "optB88-vdW": -0.56, "RPBE": -1.02, "range": "0.46 eV, 56% of their mean size (0.29 eV without RPBE)", "signs": "agree"}}, "rates": {"about": "By transition-state theory, at kT/h over the highest in free energy of the top and the two sides, with no tunnelling, diffusion or count of equivalent paths. Where two fragments meet, a constant is per site, and is to be multiplied by both coverages. The adsorbate's atoms vibrate harmonically on a rigid slab, with imaginary modes and those under 50 cm⁻¹ raised to that, which understates the entropy of what is loosely bound. They leave out the layer's own vibrations and the entropy of its arrangements.", "°C": [200, 300, 400], "forward": {"rev-vdW-DF2_zero_point_change_to_the_top_eV": -0.08, "rev-vdW-DF2_prefactor_over_the_top_at_300_°C_per_s": "1.5e+12", "log10_rate_constant_per_s": {"rev-vdW-DF2": [3.2, 4.8, 5.9], "r²SCAN+rVV10": [3.2, 4.8, 5.9], "optB88-vdW": [1.4, 3.3, 4.7], "RPBE": [1.7, 3.5, 4.8], "range": [1.8, 1.5, 1.2], "range_without_RPBE": [1.8, 1.5, 1.2]}}, "backward": {"rev-vdW-DF2_zero_point_change_to_the_top_eV": -0.09, "rev-vdW-DF2_prefactor_over_the_top_at_300_°C_per_s": "3.0e+12", "log10_rate_constant_per_s": {"rev-vdW-DF2": [-5.5, -2.3, -0.1], "r²SCAN+rVV10": [-5.5, -2.3, -0.1], "optB88-vdW": [-4.1, -1.2, 0.9], "RPBE": [-8.7, -5.0, -2.3], "range": [4.6, 3.8, 3.2], "range_without_RPBE": [1.4, 1.1, 1.0]}}}, "in_rev-vdW-DF2": {"apart": {"Si2H6*": "Si to 1 Mo; H to 1 Mo", "F*": "F to 3 Mo", "HF*": "F to 1 Mo", "SiH3SiH2*": "Si to 3 Mo; H to 1 Mo (×2)"}, "along_the_path": {"before": {"eV_against_the_top_on_the_structures_mesh": -1.11, "parting_Si5–H6_Å": 1.68, "forming_H6–F9_Å": 2.33, "bonded": "Si to 3 Mo; H to 1 Mo (×2); F to 2 Mo"}, "top": {"eV_against_the_top_on_the_structures_mesh": 0.0, "parting_Si5–H6_Å": 2.02, "forming_H6–F9_Å": 1.16, "bonded": "Si to 3 Mo; H to 1 Mo; F to 1 Mo"}, "after": {"eV_against_the_top_on_the_structures_mesh": -0.26, "parting_Si5–H6_Å": 3.32, "forming_H6–F9_Å": 0.96, "bonded": "Si to 3 Mo; H to 1 Mo; F to 1 Mo"}}, "at_the_top": {"bonds_to_the_slab_Å": {"Si5–Mo(s)": [2.58, 2.84, 3.12], "H8–Mo(s)": [1.89], "F9–Mo(s)": [2.23]}, "own_bonds_Å": {"Si1–H2": 1.49, "Si1–H3": 1.49, "Si1–H4": 1.49, "Si1–Si5": 2.37, "Si5–H7": 1.5, "Si5–H8": 1.59, "H6–F9": 1.16}, "bader_charge_e": -0.39, "bader_charges_e": {"Si1": 2.1, "H2": -0.63, "H3": -0.62, "H4": -0.64, "Si5": 0.93, "H6": 0.3, "H7": -0.61, "H8": -0.55, "F9": -0.67}, "work_function_eV": {"the_layer_alone": 5.59, "with_it": 5.57}, "wavenumbers_cm-1": "792i 57 81 130 142 170 182 217 260 361 407 417 501 514 677 732 747 839 912 922 934 1204 1733 2110 2150 2174 2187", "to_the_nearest_spectators_Å": ["H8–F(l) 2.21", "F9–F(l) 2.61", "Si1–F(l) 2.87"], "structure_Å": "Si1 0.00 0.00 4.10; H2 -1.36 0.61 4.11; H3 1.05 1.05 4.00; H4 0.20 -0.81 5.34; Si5 0.16 -1.51 2.28; H6 -1.78 -1.49 1.71; H7 0.10 -2.90 2.86; H8 1.74 -1.48 2.08; F9 -2.85 -1.74 2.07; Mo(s) -0.61 -1.17 -0.16; Mo(s) 0.23 -3.56 -0.07; Mo(s) 2.14 -1.24 0.25; Mo(s) -3.36 -1.09 -0.01; F(l) 3.86 -1.10 1.63; F(l) -3.02 0.77 1.38; F(l) -0.24 1.32 1.56"}}, "doubts": ["Some of these results are doubtful; see the notes after them."], "notes_on_the_results": {"doubts": ["In rev-vdW-DF2 2 of 6 starts of Si2H6* didn't stay as they were. The lowest of those became SiH3SiH2* + H*, 0.86 eV below the given state, which may be short-lived.", "On PET-MAD 36 of 56 starts of Si2H6* broke up, so it may split where it reaches the slab, as most of those starts put it in a ready hole in the layer. Its state is only the lowest that stayed whole.", "In rev-vdW-DF2 1 of 5 starts of HF* didn't stay as they were. The lowest of those bonded to a spectator, or changed or pushed off one, 0.10 eV above the given state."]}, "run_times": ["a search for a fragment's layers with the learned potential PET-MAD (90 atoms): 5,253 s on 16 vCPUs (AMD EPYC).", "anneals by molecular dynamics, and relaxations with a learned potential, and not DFT (76 atoms): 202 s on one shared H100.", "relaxations with a learned potential, and not DFT (76 atoms): 2 s on one shared H100.", "rev-vdW-DF2 relaxation of a slab in our DFT code, 5 runs (76 atoms): 44 to 104 s each on 16 vCPUs (AMD EPYC).", "rev-vdW-DF2 single point on a slab in our DFT code, with a search for lower electronic states, 4 runs (76 to 85 atoms): 30 to 388 s each on 16 vCPUs (AMD EPYC).", "a search for a fragment's poses with the learned potential PET-MAD (72 atoms): 119 s on 16 vCPUs (AMD EPYC).", "a search for a fragment's poses among spectators with the learned potential PET-MAD (84 atoms): 367 s on 16 vCPUs (AMD EPYC).", "a search for a step's saddles with the learned potential PET-MAD (85 atoms): 3,722 s on 16 vCPUs (Intel Xeon).", "rev-vdW-DF2 search for a saddle and its ends in our DFT code, with the learned potential PET-MAD choosing the steps (85 atoms): 2,843 s on 16 vCPUs (Intel Xeon).", "r²SCAN+rVV10 single point on a slab in our DFT code, with a search for lower electronic states, 2 runs (76 to 85 atoms): 131 to 158 s each on 16 vCPUs (AMD EPYC).", "optB88-vdW single point on a slab in our DFT code, with a search for lower electronic states, 2 runs (76 to 85 atoms): 52 to 115 s each on 16 vCPUs (AMD EPYC, Intel Xeon).", "RPBE single point on a slab in our DFT code, with a search for lower electronic states, 2 runs (76 to 85 atoms): 46 to 64 s each on 16 vCPUs (AMD EPYC).", "rev-vdW-DF2 force constants of an adsorbate by finite differences in our DFT code, 2 runs (85 atoms): 307 to 562 s each on 16 vCPUs (AMD EPYC)."]}